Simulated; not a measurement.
{"series": "GaN with 12 X on cation sites and 12 Ti on cation sites, in a cell of 48 formula units, stress-free", "what_changes": "the element X", "about": "These values are gathered from the members' own records, and the series may have further members that aren't given here. A pair of members is compared in the methods that have both. The methods disagree on it if two put it in opposite orders, each by more than any stated margin, and it's otherwise too close to tell if one is within that margin. Signs are counted likewise. A percentage is null where the mean size is within the margin. Agreement between methods doesn't show that they're right.", "quantities": [{"quantity": "the rock salt phase's energy over the wurtzite phase's, in meV per formula unit", "methods_and_checks": ["DFT, from structures that the learned potential PET-MAD proposed. Each semilocal functional has its own relaxations, and any other method is a single point on those of r²SCAN+rVV10. Rock salt's cations are always quasi-random. The nearest checks against measurements follow, for r²SCAN+rVV10. The dopant's share past which rock salt is lower than wurtzite, against where it first appears in films: 33% off on 4 values (mark 25%). This missed our marks. It's 49% against 35 to 40% in AlScN, 37% against 58% in ZnMgO, and 19% against 30% in AlCrN."], "members": [{"member": "Mg", "r²SCAN+rVV10": 249.8, "r²SCAN": 303.3, "PBEsol": 228.3, "LDA": 209.7, "HSE06": 309.0}, {"member": "Ca", "r²SCAN+rVV10": 240.4, "r²SCAN": 283.4, "PBEsol": 219.7, "LDA": 200.8, "HSE06": 304.3}, {"member": "Zn", "r²SCAN+rVV10": 445.7, "r²SCAN": 501.1, "PBEsol": 429.5, "LDA": 426.5, "HSE06": 505.6}, {"member": "Sr", "note": "No value, as the rock salt phase distorted past our own limit of 0.40 Å rms."}], "agreement": {"margin": 2.0, "all methods": {"on_each_member's_sign": {"agree": 3, "disagree": 0}, "on_each_pair's_order": {"agree": 3, "disagree": 0}}, "r²SCAN against r²SCAN+rVV10": {"on_each_member's_sign": {"agree": 3, "disagree": 0}, "on_each_pair's_order": {"agree": 3, "disagree": 0}, "mean_difference": 50.6, "mean_absolute_difference_as_percent_of_the_mean_size": 16.2, "mean_absolute_difference_in_changes_between_members_as_percent_of_their_mean_size": 6.0}, "PBEsol against r²SCAN+rVV10": {"on_each_member's_sign": {"agree": 3, "disagree": 0}, "on_each_pair's_order": {"agree": 3, "disagree": 0}, "mean_difference": -19.5, "mean_absolute_difference_as_percent_of_the_mean_size": 6.2, "mean_absolute_difference_in_changes_between_members_as_percent_of_their_mean_size": 2.6}, "LDA against r²SCAN+rVV10": {"on_each_member's_sign": {"agree": 3, "disagree": 0}, "on_each_pair's_order": {"agree": 3, "disagree": 0}, "mean_difference": -33.0, "mean_absolute_difference_as_percent_of_the_mean_size": 10.6, "mean_absolute_difference_in_changes_between_members_as_percent_of_their_mean_size": 10.2}, "HSE06 against r²SCAN+rVV10": {"on_each_member's_sign": {"agree": 3, "disagree": 0}, "on_each_pair's_order": {"agree": 3, "disagree": 0}, "mean_difference": 61.0, "mean_absolute_difference_as_percent_of_the_mean_size": 19.6, "mean_absolute_difference_in_changes_between_members_as_percent_of_their_mean_size": 2.3}}}, {"quantity": "the wurtzite phase's gap, in eV", "methods_and_checks": ["DFT, from structures that the learned potential PET-MAD proposed. Each semilocal functional has its own relaxations, and any other method is a single point on those of r²SCAN+rVV10. The gap counts a defect's level. The nearest checks against measurements follow. The HSE06 gap, against AlScN, AlBN, AlYN and ZnMgO films: 12% off on 13 values (mark 10%); the changes are 39% off; 7 of 8 go the right way. This missed our marks."], "members": [{"member": "Mg", "r²SCAN+rVV10": 1.78, "r²SCAN": 1.79, "PBEsol": 1.53, "LDA": 1.49, "HSE06": 2.65}, {"member": "Ca", "r²SCAN+rVV10": 1.81, "r²SCAN": 1.82, "PBEsol": 1.55, "LDA": 1.52, "HSE06": 2.66}, {"member": "Zn", "r²SCAN+rVV10": 1.42, "r²SCAN": 1.44, "PBEsol": 1.2, "LDA": 1.15, "HSE06": 2.31}, {"member": "Sr", "r²SCAN+rVV10": 1.68, "r²SCAN": 1.69, "PBEsol": 1.38, "LDA": 1.39, "HSE06": 2.5}], "agreement": {"margin": 0.03, "all methods": {"on_each_member's_sign": {"agree": 4, "disagree": 0}, "on_each_pair's_order": {"agree": 5, "disagree": 0, "too_close_to_tell": 1}}, "r²SCAN against r²SCAN+rVV10": {"on_each_member's_sign": {"agree": 4, "disagree": 0}, "on_each_pair's_order": {"agree": 5, "disagree": 0, "too_close_to_tell": 1}, "mean_difference": 0.0125, "mean_absolute_difference_as_percent_of_the_mean_size": 0.7, "mean_absolute_difference_in_changes_between_members_as_percent_of_their_mean_size": 2.4}, "PBEsol against r²SCAN+rVV10": {"on_each_member's_sign": {"agree": 4, "disagree": 0}, "on_each_pair's_order": {"agree": 5, "disagree": 0, "too_close_to_tell": 1}, "mean_difference": -0.258, "mean_absolute_difference_as_percent_of_the_mean_size": 15.4, "mean_absolute_difference_in_changes_between_members_as_percent_of_their_mean_size": 19.7}, "LDA against r²SCAN+rVV10": {"on_each_member's_sign": {"agree": 4, "disagree": 0}, "on_each_pair's_order": {"agree": 5, "disagree": 0, "too_close_to_tell": 1}, "mean_difference": -0.285, "mean_absolute_difference_as_percent_of_the_mean_size": 17.0, "mean_absolute_difference_in_changes_between_members_as_percent_of_their_mean_size": 4.7}, "HSE06 against r²SCAN+rVV10": {"on_each_member's_sign": {"agree": 4, "disagree": 0}, "on_each_pair's_order": {"agree": 5, "disagree": 0, "too_close_to_tell": 1}, "mean_difference": 0.858, "mean_absolute_difference_as_percent_of_the_mean_size": 51.3, "mean_absolute_difference_in_changes_between_members_as_percent_of_their_mean_size": 18.1}}}, {"quantity": "the barrier to uniform reversal by the layered hexagonal structure, in meV per formula unit", "methods_and_checks": ["DFT, from structures that the learned potential PET-MAD proposed. Each semilocal functional has its own relaxations, and any other method is a single point on those of r²SCAN+rVV10. A barrier is its top over the starting state, so it leaves out the larger climb from any lower structure on the way. Barriers have no measured values. The nearest checks against measurements follow, for r²SCAN+rVV10. The steepest slope of a uniform reversal's energy against its polarisation, in stress-free cells, against alloy films' coercive fields: 4.0 times as large on 9 values (mark 50%). This missed our marks. In clamped AlScN it's 6 times. Films switch by nuclei and moving walls. That slope's relative changes, against those of coercive fields: the changes are 39% off; 12 of 14 go the right way. This met our marks."], "members": [{"member": "Mg", "r²SCAN+rVV10": 143.8, "r²SCAN": 157.5, "PBEsol": 130.4, "LDA": 123.6, "HSE06": 158.0}, {"member": "Ca", "note": "No value, as the reversed state had 1 of its 24 columns turn back."}, {"member": "Zn", "r²SCAN+rVV10": 227.5, "r²SCAN": 238.5, "PBEsol": 211.7, "LDA": 213.5, "HSE06": 236.7}, {"member": "Sr", "note": "No value, as the reversed state had 1 of its 24 columns turn back."}], "agreement": {"margin": 2.0, "all methods": {"on_each_member's_sign": {"agree": 2, "disagree": 0}, "on_each_pair's_order": {"agree": 1, "disagree": 0}}, "r²SCAN against r²SCAN+rVV10": {"on_each_member's_sign": {"agree": 2, "disagree": 0}, "on_each_pair's_order": {"agree": 1, "disagree": 0}, "mean_difference": 12.3, "mean_absolute_difference_as_percent_of_the_mean_size": 6.7, "mean_absolute_difference_in_changes_between_members_as_percent_of_their_mean_size": 3.2}, "PBEsol against r²SCAN+rVV10": {"on_each_member's_sign": {"agree": 2, "disagree": 0}, "on_each_pair's_order": {"agree": 1, "disagree": 0}, "mean_difference": -14.6, "mean_absolute_difference_as_percent_of_the_mean_size": 7.9, "mean_absolute_difference_in_changes_between_members_as_percent_of_their_mean_size": 2.9}, "LDA against r²SCAN+rVV10": {"on_each_member's_sign": {"agree": 2, "disagree": 0}, "on_each_pair's_order": {"agree": 1, "disagree": 0}, "mean_difference": -17.1, "mean_absolute_difference_as_percent_of_the_mean_size": 9.2, "mean_absolute_difference_in_changes_between_members_as_percent_of_their_mean_size": 7.4}, "HSE06 against r²SCAN+rVV10": {"on_each_member's_sign": {"agree": 2, "disagree": 0}, "on_each_pair's_order": {"agree": 1, "disagree": 0}, "mean_difference": 11.7, "mean_absolute_difference_as_percent_of_the_mean_size": 6.3, "mean_absolute_difference_in_changes_between_members_as_percent_of_their_mean_size": 6.0}}}, {"quantity": "the barrier on the lowest free path found, in meV per formula unit", "methods_and_checks": ["DFT, from structures that the learned potential PET-MAD proposed. Each semilocal functional has its own relaxations, and any other method is a single point on those of r²SCAN+rVV10. A barrier is its top over the starting state, so it leaves out the larger climb from any lower structure on the way. On a free path the rows of atoms needn't reverse in step, so its barrier depends on the cell's size. The main method is r²SCAN+rVV10. The other methods have only the saddle that is highest in the main one. Barriers have no measured values. The nearest checks against measurements follow, for r²SCAN+rVV10. The steepest slope of a uniform reversal's energy against its polarisation, in stress-free cells, against alloy films' coercive fields: 4.0 times as large on 9 values (mark 50%). This missed our marks. In clamped AlScN it's 6 times. Films switch by nuclei and moving walls. That slope's relative changes, against those of coercive fields: the changes are 39% off; 12 of 14 go the right way. This met our marks."], "members": [{"member": "Mg", "r²SCAN+rVV10": 84.4, "r²SCAN": 79.2, "PBEsol": 78.0, "LDA": 83.2, "HSE06": 75.6}, {"member": "Ca", "note": "No value, for a reason that its own record gives."}, {"member": "Zn", "r²SCAN+rVV10": 91.3, "r²SCAN": 86.1, "PBEsol": 84.7, "LDA": 90.5, "HSE06": 82.8}, {"member": "Sr", "note": "No value, for a reason that its own record gives."}], "agreement": {"margin": 2.0, "all methods": {"on_each_member's_sign": {"agree": 2, "disagree": 0}, "on_each_pair's_order": {"agree": 1, "disagree": 0}}, "r²SCAN against r²SCAN+rVV10": {"on_each_member's_sign": {"agree": 2, "disagree": 0}, "on_each_pair's_order": {"agree": 1, "disagree": 0}, "mean_difference": -5.2, "mean_absolute_difference_as_percent_of_the_mean_size": 5.9, "mean_absolute_difference_in_changes_between_members_as_percent_of_their_mean_size": 0.0}, "PBEsol against r²SCAN+rVV10": {"on_each_member's_sign": {"agree": 2, "disagree": 0}, "on_each_pair's_order": {"agree": 1, "disagree": 0}, "mean_difference": -6.5, "mean_absolute_difference_as_percent_of_the_mean_size": 7.4, "mean_absolute_difference_in_changes_between_members_as_percent_of_their_mean_size": 2.9}, "LDA against r²SCAN+rVV10": {"on_each_member's_sign": {"agree": 2, "disagree": 0}, "on_each_pair's_order": {"agree": 1, "disagree": 0}, "mean_difference": -1.0, "mean_absolute_difference_as_percent_of_the_mean_size": 1.1, "mean_absolute_difference_in_changes_between_members_as_percent_of_their_mean_size": 5.8}, "HSE06 against r²SCAN+rVV10": {"on_each_member's_sign": {"agree": 2, "disagree": 0}, "on_each_pair's_order": {"agree": 1, "disagree": 0}, "mean_difference": -8.65, "mean_absolute_difference_as_percent_of_the_mean_size": 9.8, "mean_absolute_difference_in_changes_between_members_as_percent_of_their_mean_size": 4.3}}}, {"quantity": "the polarisation that reverses by the layered hexagonal structure, in μC/cm²", "methods_and_checks": ["DFT, from structures that the learned potential PET-MAD proposed. Each semilocal functional has its own relaxations, and any other method is a single point on those of r²SCAN+rVV10. The nearest checks against measurements follow, for r²SCAN+rVV10. The polarisation, against the remanent one of AlScN, AlBN, AlYN, AlGdN, GaScN and ZnMgO films: 7% off on 15 values (mark 10%); the changes are 37% off; 6 of 6 go the right way. This met our marks."], "members": [{"member": "Mg", "r²SCAN+rVV10": 119.5, "r²SCAN": 118.6, "PBEsol": 118.8, "LDA": 121.2}, {"member": "Ca", "note": "No value, as the reversed state had 1 of its 24 columns turn back."}, {"member": "Zn", "r²SCAN+rVV10": 127.4, "r²SCAN": 126.9, "PBEsol": 127.5, "LDA": 130.0}, {"member": "Sr", "note": "No value, as the reversed state had 1 of its 24 columns turn back."}], "agreement": {"margin": 0.3, "all methods": {"on_each_member's_sign": {"agree": 2, "disagree": 0}, "on_each_pair's_order": {"agree": 1, "disagree": 0}}, "r²SCAN against r²SCAN+rVV10": {"on_each_member's_sign": {"agree": 2, "disagree": 0}, "on_each_pair's_order": {"agree": 1, "disagree": 0}, "mean_difference": -0.7, "mean_absolute_difference_as_percent_of_the_mean_size": 0.6, "mean_absolute_difference_in_changes_between_members_as_percent_of_their_mean_size": 5.1}, "PBEsol against r²SCAN+rVV10": {"on_each_member's_sign": {"agree": 2, "disagree": 0}, "on_each_pair's_order": {"agree": 1, "disagree": 0}, "mean_difference": -0.3, "mean_absolute_difference_as_percent_of_the_mean_size": 0.3, "mean_absolute_difference_in_changes_between_members_as_percent_of_their_mean_size": 10.1}, "LDA against r²SCAN+rVV10": {"on_each_member's_sign": {"agree": 2, "disagree": 0}, "on_each_pair's_order": {"agree": 1, "disagree": 0}, "mean_difference": 2.15, "mean_absolute_difference_as_percent_of_the_mean_size": 1.7, "mean_absolute_difference_in_changes_between_members_as_percent_of_their_mean_size": 11.4}}}]}